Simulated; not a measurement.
{"formula": "C24H32CuN8O4S2", "space_group": "P-1", "property": "refractive index and optical absorption", "method": {"name": "r²SCAN+rVV10 by independent particles, moved to HSE06's gap, without excitons, local fields, phonons or spin–orbit coupling", "program": "dft", "known_error": "We have no test on magnets, and in our tests on 54 other crystals with direct gaps over 1.2 eV, it missed the refractive index measured below the gap by 3% on average."}, "notes": ["In a magnet one shift for all transitions is crude, and those within an ion's own shell, which colour many such crystals, are missing. Local fields would lower the index and the absorption most for light polarised perpendicular to its chains.", "The onsets share the error of HSE06's gap. In our tests on nine magnetic oxides of copper, HSE06's gap was always wider than the measured one, by 1.4 eV on average.", "Coordinates of k are in the reciprocal axes of the conventional cell.", "The remaining notes are on the crystal's structure and ground state.", "Without a U, the gap in r²SCAN+rVV10 of a compound with moments on an open d shell can be several times too narrow.", "r²SCAN+rVV10 can choose the wrong magnetic order, or give one to a crystal that really has none."], "caution": "The crystal's structure or ground state is in some doubt; see the notes after the results.", "structure": {"cell": {"a": 7.328, "b": 9.121, "c": 10.389, "alpha": 79.72, "beta": 89.8, "gamma": 75.11}, "sites": [["N", "2i", 0.1257, 0.817, 0.5374], ["N", "2i", 0.159, 0.9548, 0.8458], ["N", "2i", 0.1898, 0.8444, 0.1161], ["N", "2i", 0.2346, 0.4218, 0.0152], ["H", "2i", 0.0455, 0.7112, 0.3433], ["H", "2i", 0.0635, 0.0838, 0.2526], ["H", "2i", 0.182, 0.3356, 0.2075], ["H", "2i", 0.1193, 0.4992, 0.6213], ["H", "2i", 0.1284, 0.6494, 0.9156], ["H", "2i", 0.2026, 0.2179, 0.6463], ["H", "2i", 0.2109, 0.4423, 0.4762], ["H", "2i", 0.2233, 0.7823, 0.4712], ["H", "2i", 0.2383, 0.2997, 0.8683], ["H", "2i", 0.1031, 0.5409, 0.1589], ["H", "2i", 0.3724, 0.5966, 0.958], ["H", "2i", 0.3459, 0.451, 0.1917], ["H", "2i", 0.2893, 0.5242, 0.8278], ["H", "2i", 0.3913, 0.9877, 0.9349], ["H", "2i", 0.3975, 0.0788, 0.2483], ["H", "2i", 0.4727, 0.8412, 0.5636], ["Cu", "1a", 0, 0, 0], ["C", "2i", 0.0491, 0.2062, 0.4791], ["C", "2i", 0.0719, 0.2851, 0.5914], ["C", "2i", 0.0839, 0.9148, 0.7444], ["C", "2i", 0.0889, 0.4487, 0.5384], ["C", "2i", 0.1939, 0.8687, 0.6412], ["C", "2i", 0.2178, 0.2947, 0.9741], ["C", "2i", 0.2148, 0.4375, 0.1515], ["C", "2i", 0.2572, 0.5554, 0.9235], ["C", "2i", 0.3023, 0.7795, 0.2012], ["C", "2i", 0.3409, 0.9556, 0.8491], ["C", "2i", 0.3834, 0.873, 0.643], ["C", "2i", 0.4565, 0.9178, 0.7476], ["O", "2i", 0.1782, 0.171, 0.4059], ["O", "2i", 0.1847, 0.1812, 0.0446], ["S", "2i", 0.4539, 0.6851, 0.32]], "relaxed_in": "r²SCAN+rVV10", "starting_structure": "a measured one from the Crystallography Open Database"}, "values": {"refractive_index_at_long_wavelengths": 1.71, "electronic_permittivity": 2.94, "refractive_index_at_589_nm": 1.74, "refractive_index_at_589_nm_by_polarisation": {"at 19° from b": 1.64, "at 43° from a": 1.72, "at 42° from c": 1.86}, "birefringence_at_long_wavelengths": 0.195, "birefringence_at_589_nm": 0.216, "abbe_number": 33, "onset_of_direct_absorption_at_1_per_μm_eV": 3.91, "onset_above_band_gap_eV": 0.22, "onset_of_direct_absorption_at_10_per_μm_eV": 5.37, "direct_absorption_at_589_nm_per_μm": 0, "efficiency_of_an_ideal_solar_cell_0.5_μm_thick_by_direct_absorption_percent": 0.2}, "ground_state": {"method": "r²SCAN+rVV10", "program": "dft", "energy_above_hull_meV_per_atom": 180, "magnetic_order": "ferromagnetic", "kind_of_order_is_decided_in_this_method": false}, "notes_on_the_results": {"notes": ["Every transition is moved up by 1.78 eV, which makes the least direct gap 3.70 eV, as in HSE06. That is also its band gap.", "The transition across r²SCAN+rVV10's least direct gap, at the zone-boundary point k = (0, 0.5, 0), is forbidden or nearly so: its Kane energy 2|p|²/m is under 0.01 eV. The first transition at that point whose mean Kane energy is 1 eV or more lies 1.97 eV higher.", "Some polarisation reaches 1 per μm at 3.85 eV, and each has done so by 5.13 eV. But they don't all reach it at once until 5.55 eV.", "Up to 11 eV, the mean ε₂, smoothed, has 7 peaks, of which the lowest in energy and the most prominent are 0.24 at 4.0 eV, 1.9 at 6.4 eV, 4.2 at 7.1 eV and 4.6 at 7.6 eV.", "The remaining notes are on the crystal's structure and ground state.", "Its volume ends 6% smaller than in the measured structure from which it began. The calculation leaves out thermal and zero-point expansion.", "The magnetic order is undecided, since the lowest states are too close to rank with confidence. The spins lie 7.3 Å or more apart and hardly couple, so they would be paramagnetic at all but the lowest temperatures.", "The gap depends on the order: in r²SCAN+rVV10 and on the same k-points, another state, with opposed spins and no net moment, has a gap that is 0.05 eV wider."]}, "run_times": {"this_property": ["HSE06 single point with band energies (71 atoms, 12 k-points, bands at 6 k-points, spin-polarised): 72 s on 32 vCPUs (AMD EPYC).", "r²SCAN+rVV10 single point with independent-particle optics, 2 runs (71 atoms, 72 k-points, spin-polarised): 2.3 min (1 k-point for the optics, 91 empty bands) and 67 min (165 empty bands) on 16 vCPUs (AMD EPYC).", "Together these used 19 vCPU-hours."]}}